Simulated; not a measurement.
{"film": "amorphous InGaZnO₄ of low density (5.53 g/cm³)", "defect": "one added H", "series": "Added H atoms in amorphous InGaZnO₄ of low density (5.53 g/cm³), from site to site", "method": "Plane-wave PAW DFT in our DFT code, at the one k-point (¼, ¼, ¼) and at the film's own fixed lattice. r²SCAN found the structures, with the middle of a smooth cutoff at 330 eV in the searches and then at 540 eV. HSE06, DD-PBE0 and HISS are single points at those structures, at 510 eV. DD-PBE0 has 1/ε∞ = 0.292 of exact exchange, by the film's calculated ε∞, and HISS is a double range-separated hybrid. An even number of electrons was relaxed without spin, and then tested for a lower magnetic state in r²SCAN, but in the hybrids only at saddles with a narrow gap. \"HSE06, relaxed\" is no single point, but has each structure converged again in HSE06. At each charge DFT relaxed starting structures about the site, and for a full shell that stayed there a learned potential proposed more. The lowest form at the site was taken, which needn't be the lowest in the cell. Where hops were searched, it then settled, step by step, into any lower minimum that it reaches with its electrons kept, either over less than 0.2 eV or, if that minimum is no hop away, by a way no higher than its lowest hop. Values are for the settled form unless they say otherwise. H was searched throughout one sphere, of radius 3.5 Å about an O, so its forms lie at different places. At +1 it's a hydroxyl. At −1 it was searched as H⁻ on metal, and separately as a hydroxyl beside two electrons that metals trap within 4.2 Å of the H, and a level takes the lower of those in each method unless it says otherwise. That second search mostly began by drawing two metals together as the O between them made way. It had no learned potential, hops or settling, so how fast its form arises is unknown, and charge 0 wasn't started from it. A formation energy has the Fermi level at the conduction edge, counts O from ½O₂ and H from ½H₂ at rest, and has Kumagai and Oba's correction for a charge's images. A level (q/q′) is the Fermi level at which those charges tie. Levels are counted from the same method's conduction edge in the perfect cell, with its atoms at rest, so a negative one is in the gap and a positive one in the band. That edge is at Γ, from a 2×2×2 mesh. Electrons that spread over more than a quarter of the atoms are the band's, and give no value. Atoms' shares and charges, lengths and harmonic wavenumbers are r²SCAN's. A free energy adds the ideal gas and three modes for each atom that comes or goes, and no other change in the film's vibrations or edges. To see whether the glass itself had relaxed, each full shell's form was undone, with any missing O put back in the best of up to 25 holes. A form one hop away wasn't, and may include such a gain. It's the end of one of the lowest few hops, and others may end lower. In, Ga and Zn count as bonded to O within 2.65, 2.35 and 2.5 Å, and to H within 2.45, 2.2 and 2.25. A bond to O is broken or made if it passes that by 0.15 Å on both sides. Coordinates are in Å from the O, the vacant site, the H or the middle of two H.", "film's_making": "The film is modelled by 8 cubic, periodic and stoichiometric cells of 168 atoms, with no surface and no hydrogen of their own. A learned potential cooled each from a melt, at 10 K/ps from 1,900 to 700 K, in a swollen box that it then released, which left it less dense, with wider voids. r²SCAN relaxed the cells to zero pressure, though a cube keeps a shear stress of about 1 GPa, and aged them: it put a vacancy (neutral, and +2) or a proton at each O, or a hydride beside each metal atom, relaxed, undid that and relaxed again, and kept any form that was over 0.04 eV lower with no O–O or metal–metal bond. A wider search can still find lower ones. A sputtered or ALD film isn't made so, and its structure may differ.", "known_errors": "At 34 sites r²SCAN's search was repeated with twice the effort and another seed. Of their 60 forms, 49 kept their energy within 0.05 eV. Seven came out lower, by up to 0.4 eV (about 30% of r²SCAN's gap), and four higher, by up to 0.75. Forms in five compositions were relaxed again in cells eight times as large, in r²SCAN at the lower cutoff and with no new search. Some bare vacancies then gave their electrons to the band, and fell by 0.4 to 1.5 eV (30% of r²SCAN's gap or more), so the small cell can hold forms that a film wouldn't. They were all three neutral ones whose filled level lay within 0.3 eV of the conduction edge, three of 13 from there to 0.7, and seven of nine at +1 within 0.6, but none of 13 deeper forms. With electrons kept at the defect, 39 levels moved by 0.05 eV (root mean square; 4% of that gap), and 81 formation energies by 0.06, but 20 others, in which more than five atoms move over 0.5 Å, by 0.18 (15%). At the same structures, 16 r²SCAN levels differed in VASP by 0.04 eV, and 40 formation energies by 0.07 (root mean squares; 3 and 5% of the gap). From each method's conduction edge, 29 levels lay on average 0.57 eV higher in r²SCAN than in the RPA with G₀W₀'s edge, and 0.40 higher in HSE06 (19 and 14% of G₀W₀'s gap). DD-PBE0's and HISS's differed from the RPA's by 2 and 5% of it (root mean squares), though their gaps are 17% wider. Those tests were made before the hydroxyl was searched at −1. With about twice the starts its energy stayed within 0.05 eV at 17 of 24 sites, fell at six, by up to 0.3 eV (about 25% of r²SCAN's gap), and rose at one, by 0.4. A site then also starts from the whole cell's other minima, which lowered about one in eight, by a median of 0.3 eV and up to 1.2. Others may be missed by as much. In cells eight times as large, 20 forms with two electrons trapped beside one H were relaxed again too. Five of the nine whose filled level lay over r²SCAN's conduction edge or within 0.3 eV of it gave them to the band, but none of 11 deeper ones. With their electrons kept, their levels moved by 0.05 eV (root mean square; 3% of r²SCAN's gap). With the hydroxyl, 13 r²SCAN levels differed in VASP by 0.02 eV (2% of the gap), and 11 lay on average 0.57 eV over the RPA's, HSE06's 0.36 over, DD-PBE0's 0.04 under and HISS's 0.06 over (19, 12, 1 and 2% of G₀W₀'s gap). The correction for images puts its whole charge at the H, which by a model of two point charges lowers its level by about 0.02 eV.", "lab_check": "We found no measured thermodynamic level or formation energy of this defect in an amorphous film, so those and their trends with composition are unchecked. r²SCAN and HSE06 make H a shallow donor in crystalline ZnO, In₂O₃ and β-Ga₂O₃, as H or muonium is observed to be, while DD-PBE0 and HISS put its (+1/−1) level 0.3 eV under β-Ga₂O₃'s conduction edge. In dense amorphous InGaZnO₄ each method makes the lowest H⁺ stabler than the lowest H⁻ up to the conduction edge, in all eight cells, and in HSE06 no neutral atom was stable at any of 58 sites, as measured carriers and muons imply. A hydroxyl beside two trapped electrons, which was searched after that check, is stabler than the cell's lowest H⁺ at the edge in one of them in DD-PBE0 and HISS, and in none in r²SCAN or HSE06. With no bar set, H⁻'s filled level there (at the 50 or so sites where it stood out from the valence band) was on average 27% shallower in HSE06 than a measured state that grows with H but may be OH's, and 3 to 6% deeper in HISS and DD-PBE0. Five of hydrogen's harmonic wavenumbers in crystalline ZnO and In₂O₃ were 5.3% from measured ones in r²SCAN (root mean square, with the stretches' anharmonicity taken out), which just misses our bar of 5%. HSE06's gap of amorphous InGaZnO₄ is 21% under measured ones, and DD-PBE0's and HISS's are 8 to 9% over.", "cell": {"atoms": "In24 Ga24 Zn24 O96", "side_Å": 13.13, "film's_density_g/cm³": 5.53}, "site": "cell 3, site 84, an O that was chosen at random, apart from its cell's others", "cell's_gap_eV": {"r²SCAN": 1.5, "HSE06": 2.61, "DD-PBE0": 3.72, "HISS": 3.56, "HSE06, relaxed": 2.78}, "calculated_static_permittivity_in_the_correction": 11.0, "charges": [{"charge": "+1", "starting_structures": "54, of which 14 went to another place or bonding", "hydrogen_is": "a hydroxyl", "hydrogen": [{"nearest_O_Å": 1.033, "next_O_Å": 1.51, "between_those_O_Å": 2.54, "nearest_O's_metals": "Ga at 1.86 Å (4 O), Ga at 1.90 Å (4 O)", "Bader_charge_e": 0.63}], "from_the_chosen_site_Å": 2.9, "film's_change": {"furthest_move": "Zn by 1.00 Å", "move_over_0.5_Å": "3 Zn, 1 Ga and 3 O", "bonds_broken": "1 Ga–O and 3 Zn–O", "bonds_made": "2 Ga–O and 4 Zn–O"}, "atoms_within_3.5_Å_xyz": "H 0.00 0.00 0.00; O -0.85 -0.59 0.01; O 1.18 0.95 -0.12; Ga -2.09 0.67 0.58; Ga -0.17 -2.24 -0.65; Zn 1.76 0.05 -1.78; O 0.70 -1.63 -2.11; In 0.20 2.77 -0.65; O -1.43 0.94 2.32; O -1.80 2.31 -0.13; O 0.93 -0.71 2.72; In 2.28 0.88 1.73; O 0.85 -3.04 0.68; O -0.41 2.13 -2.53; Ga -0.84 -0.60 3.21", "H's_wavenumbers_cm⁻¹": [2430, 1475, 995], "formation_energy_eV": {"r²SCAN": -0.77, "HSE06": -0.58, "DD-PBE0": -0.13, "HISS": -0.2, "HSE06, relaxed": -0.5}, "of_which_the_images'_correction_in_r²SCAN_eV": 0.1}, {"charge": "0", "searched_without": "any start from the hydroxyl beside trapped electrons, which with one electron may be a form too, and the lowest", "starting_structures": "2, of which 2 gave electrons to the conduction band", "no_form": "r²SCAN found none here, and the hybrids weren't tried."}, {"charge": "−1", "searched_as": "H⁻ on metal", "starting_structures": "45, of which 6 went to another place or bonding and 7 gave electrons to the conduction band", "hydrogen_is": "H on metal", "hydrogen": [{"nearest_O_Å": 2.566, "its_metals": "Zn at 1.64 Å (4 O), Ga at 1.96 Å (4 O)", "Bader_charge_e": -0.44}], "from_the_chosen_site_Å": 2.69, "film's_change": {"furthest_move": "In by 0.78 Å", "move_over_0.5_Å": "1 In and 2 Zn", "bonds_broken": "1 In–O and 2 Zn–O", "bonds_made": "2 In–O"}, "atoms_within_3.5_Å_xyz": "H 0.00 0.00 0.00; Zn -0.02 -1.27 1.03; Ga -0.20 1.90 -0.44; O -1.90 1.70 0.32; O 1.65 2.10 -0.29; O 0.29 1.58 2.28; O 0.99 -2.58 -0.48; O 1.73 -0.24 -2.39; Zn -2.58 0.33 1.43; O -0.55 1.76 -2.36; O -1.59 -0.84 2.57; Zn 0.75 -1.94 -2.36; In 3.02 0.34 -0.91; O 3.05 0.07 1.18; O -3.09 -1.19 0.12; O 0.97 -1.66 2.77; In 2.31 1.88 1.81; O -1.14 -3.06 1.22", "H's_wavenumbers_cm⁻¹": [1464, 784, 640], "highest_filled_Kohn–Sham_level_with_over_8%_on_H,_where_near_or_over_the_valence_edge_eV": {"HSE06": -2.28, "DD-PBE0": -3.37, "HISS": -3.13, "HSE06, relaxed": -2.33}, "formation_energy_eV": {"r²SCAN": 0.68, "HSE06": 0.54, "DD-PBE0": 0.08, "HISS": 0.22, "HSE06, relaxed": 0.52}, "of_which_the_images'_correction_in_r²SCAN_eV": 0.13, "to_add_for_a_free_energy_eV": {"for its H, against 0.05 bar of H₂": {"100 °C": 0.29}}}, {"charge": "−1", "searched_as": "a hydroxyl beside two trapped electrons", "starting_structures": "99, of which 29 gave electrons to the conduction band, 29 went to another place or bonding and 4 trapped their charge elsewhere in the film", "hydrogen_is": "a hydroxyl", "hydrogen": [{"nearest_O_Å": 0.964, "next_O_Å": 2.24, "between_those_O_Å": 2.83, "nearest_O's_metals": "Zn at 1.94 Å (4 O), Ga at 2.02 Å (5 O)", "Bader_charge_e": 0.56}], "trapped_electrons": {"of_the_highest_filled_level": "In with 4 O has 24% (and gains 0.76 e), In with 4 O has 12% (and gains 0.37 e)", "closest_of_those_metals": "In–In at 2.77 Å, against 3.13 in the perfect film"}, "from_the_chosen_site_Å": 3.11, "film's_change": {"furthest_move": "O by 2.97 Å", "move_over_0.5_Å": "3 O and 1 Zn", "bonds_broken": "4 In–O and 2 Zn–O", "bonds_made": "2 Ga–O and 2 Zn–O"}, "atoms_within_3.5_Å_xyz": "H 0.00 0.00 0.00; O -0.04 0.49 0.83; O 0.73 -2.12 0.05; O 1.45 0.31 -1.74; Zn 0.56 -1.42 -1.80; Zn -0.51 -0.85 2.15; Ga -0.43 2.43 0.46; O -0.79 2.32 -1.49; In 2.68 1.02 -0.29; Ga 0.11 1.23 -2.67; O -0.90 -0.34 -2.78; O 1.48 2.66 0.51; O -2.16 2.32 1.18; O -3.29 -0.52 0.87; Zn 2.62 -2.20 0.51", "H's_wavenumbers_cm⁻¹": [3760, 894, 488], "trapped_electrons'_Kohn–Sham_level_eV": {"r²SCAN": -0.78, "HSE06": -1.44, "DD-PBE0": -2.42, "HISS": -2.0, "HSE06, relaxed": -1.46}, "formation_energy_eV": {"r²SCAN": 0.21, "HSE06": -0.04, "DD-PBE0": -0.45, "HISS": -0.18, "HSE06, relaxed": -0.04}, "of_which_the_images'_correction_in_r²SCAN_eV": 0.08, "to_add_for_a_free_energy_eV": {"for its H, against 0.05 bar of H₂": {"100 °C": 0.43}}, "relaxed_at_+1,_in_r²SCAN_at_the_lower_cutoff": {"over_the_form_given_at_+1_eV": 1.55, "film's_furthest_atom_from_its_first_place_Å": 2.98}}], "level_(+1/−1)_from_the_conduction_edge_eV": {"r²SCAN": 0.49, "HSE06": 0.27, "DD-PBE0": -0.16, "HISS": 0.01, "HSE06, relaxed": 0.23}, "that_level_with_each_form_at_−1_eV": {"searched as H⁻ on metal": {"r²SCAN": 0.73, "HSE06": 0.56, "DD-PBE0": 0.11, "HISS": 0.21, "HSE06, relaxed": 0.51}, "searched as a hydroxyl beside two trapped electrons": {"r²SCAN": 0.49, "HSE06": 0.27, "DD-PBE0": -0.16, "HISS": 0.01, "HSE06, relaxed": 0.23}}, "stable_charge_at_the_conduction_edge,_before_any_hop": {"r²SCAN": "+1", "HSE06": "+1", "DD-PBE0": "−1", "HISS": "+1", "HSE06, relaxed": "+1"}, "those_methods_agree_on_it": false, "notes": ["At charge +1, the film doesn't go back once the defect is undone, but in r²SCAN stays 0.38 eV over where it began.", "HSE06's relaxation of the perfect film moved an atom by 0.6 Å, so its formation energies may include a change of the film's own.", "In the second form at −1, the film doesn't go back once the defect is undone, but in r²SCAN stays 1.77 eV over where it began."], "note_on_the_runs": "A run of rough relaxations has up to four, with the time of all and the steps of the longest.", "run_times": ["rough r²SCAN relaxations of a search, in our DFT code, 31 runs (168 to 169 atoms): 60 to 664 s each on 8 vCPUs (AMD EPYC).", "relaxations with a learned potential, and not DFT, 2 runs (169 atoms): 7 s each on one shared H100.", "r²SCAN relaxation and single point, in our DFT code, 7 runs (168 to 169 atoms): 216 to 1,703 s each on 8 vCPUs (AMD EPYC, Intel Xeon).", "single points in HSE06, DD-PBE0, HISS, with the search for lower states, in our DFT code, 3 runs (168 to 169 atoms): 40 to 55 s each on one H200.", "HSE06 relaxation and single point, in our DFT code, 3 runs (168 to 169 atoms): 25 to 30 s each on one H200.", "r²SCAN force constants by finite differences, in our DFT code, 3 runs (169 atoms): 247 to 994 s each on 8 vCPUs (AMD EPYC, Intel Xeon).", "the molecule H₂ in each method, in our DFT code (2 atoms): 53 s on one H200.", "rough r²SCAN relaxations of a search, in our DFT code, 27 runs (168 to 169 atoms): 158 to 2,751 s each on 4 vCPUs (AMD EPYC, Intel Xeon).", "single points in HSE06, DD-PBE0, HISS, with the search for lower states, in our DFT code (169 atoms): 57 s on one H100.", "HSE06 relaxation and single point, in our DFT code (169 atoms): 38 s on one H100.", "single points in r²SCAN, HSE06, DD-PBE0, HISS, with the search for lower states, in our DFT code (168 atoms): 135 s on one H200.", "single points in HSE06, with the search for lower states, in our DFT code (168 atoms): 38 s on one H200."]}